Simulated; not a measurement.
{"formula": "SrMg2BiSb", "space_group": "P3m1", "property": "electronic permittivity and Born charges", "method": {"name": "HSE06 perturbation theory, with the ions held, on the structure from r²SCAN+rVV10", "program": "dft", "known_error": "In our tests of HSE06 on 19 crystals without moments, the electronic permittivity was typically 2% from the measured one, and at worst 35% too low."}, "notes": ["The indices and the reflectance, at normal incidence, hold well below the gap and above the vibrations, and the polarisability is by Clausius and Mossotti's relation. A single permittivity is a mean over directions, and the single index and the reflectance follow from the mean electronic permittivity. The principal indices are listed lowest first, and the birefringence is their spread.", "Tensors have x along a and y in the plane of a and b, and a Born tensor is that of the atom at its site's listed position, with a row for each direction of the field. An element's sites are numbered in the structure's order.", "The structure's stability wasn't tested in HSE06.", "The values leave out spin–orbit coupling.", "The remaining notes are on the crystal's structure and ground state.", "Without spin–orbit coupling, the gap in r²SCAN+rVV10 of a compound of Pb, Bi or Po can be far wider than the real one, as it is in PbTe and Bi₂Te₃.", "With spin–orbit coupling a gap in r²SCAN+rVV10 is usually too narrow, so it needn't be nearer the real one than the gap without."], "caution": "Some of these results are doubtful; see the notes after them.", "structure": {"cell": {"a": 4.753, "c": 7.875}, "sites": [["Sr", "1a", 0, 0, 0], ["Mg", "1b", "1/3", "2/3", 0.3668], ["Mg", "1c", "2/3", "1/3", 0.6203], ["Bi", "1b", "1/3", "2/3", 0.743], ["Sb", "1c", "2/3", "1/3", 0.2532]], "relaxed_in": "r²SCAN+rVV10", "starting_structure": "a calculated one from the Open Quantum Materials Database"}, "values": {"electronic_permittivity": 9.42, "refractive_index": 3.07, "principal_refractive_indices": [3.064, 3.071, 3.071], "birefringence": 0.007, "reflectance_below_the_gap": 0.258, "electronic_polarisability_Å3_per_formula_unit": 27.1, "electronic_permittivity_tensor": [[9.43, 0, 0], [0, 9.43, 0], [0, 0, 9.39]], "born_charges_e": [{"site": "Sr", "mean": 2.49, "tensor": [[2.26, 0, 0], [0, 2.26, 0], [0, 0, 2.94]]}, {"site": "Mg1", "mean": 1.78, "tensor": [[1.83, 0, 0], [0, 1.83, 0], [0, 0, 1.69]]}, {"site": "Mg2", "mean": 1.72, "tensor": [[1.84, 0, 0], [0, 1.84, 0], [0, 0, 1.49]]}, {"site": "Bi", "mean": -2.87, "tensor": [[-2.89, 0, 0], [0, -2.89, 0], [0, 0, -2.85]]}, {"site": "Sb", "mean": -3.12, "tensor": [[-3.05, 0, 0], [0, -3.05, 0], [0, 0, -3.27]]}]}, "ground_state": {"method": "r²SCAN+rVV10", "program": "dft", "energy_above_hull_meV_per_atom": 2, "magnetic_order": "none"}, "notes_on_the_results": {"notes": ["Those differ slightly, which adds to the error of any difference between the runs, and can by itself fail a check.", "The field's first k-mesh was too coarse, so HSE06's response is from a finer one.", "Where the gap without exact exchange is narrow or closed, as it is here, HSE06's electronic permittivity can be far off."]}, "run_times": {"this_property": ["HSE06 single point (5 atoms, 36 k-points): 10 s on 16 vCPUs (AMD EPYC).", "HSE06 DFPT permittivity and Born charges with their ground state (5 atoms, 36 k-points): 3.1 min on 16 vCPUs (AMD EPYC).", "HSE06 DFPT permittivity and Born charges with their ground state (5 atoms, 144 k-points, 600-point k-mesh for the field's response in a reduced basis, 1,568-point k-mesh for the sum of the electric susceptibility, 18-point k-mesh for the exact exchange in that response): 6.0 min on 32 vCPUs (AMD EPYC).", "r²SCAN DFPT permittivity and Born charges with their ground state (5 atoms, 36 k-points): 31 s on 4 vCPUs (AMD EPYC).", "r²SCAN DFPT permittivity and Born charges with their ground state (5 atoms, 144 k-points, 847-point k-mesh for the density and further k-points of its own for the field's response): 1.7 min on 4 vCPUs (AMD EPYC).", "Together these used 4.2 vCPU-hours."]}}